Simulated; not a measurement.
{"formula": "Ba2RhSn2", "space_group": "C2/m", "property": "orbital make-up of the electronic states", "method": {"name": "r²SCAN, with Löwdin's projections of the states", "program": "our DFT code", "known_error": "In our tests on 61 crystals, our DFT code and VASP agreed within 0.05 eV on a centre and 1 point on a share nine times in ten, but another choice of orbitals often changes a share by 10 to 60% of itself, and typically moves a centre by 0.1 eV, or by 0.3 for an early metal's d and 0.7 for a metal's p."}, "notes": ["Our DFT code projects the states on free atoms' orbitals, made orthogonal by Löwdin's method, and our own script averages over energy, so counts and shares are approximate.", "A shell's centre is the mean energy of the middle 80% of its filled states, over all its element's atoms, and its marks are the means around their 10% and 90% points. Its count includes its share of the bonds, so a formally empty shell has one too.", "Energies are from the Fermi level, and states are counted down to −12 eV, or −17 for Ba 5p, Sn 5s and Sn 5p. A shell may have gaps between its marks, so its centre is a mean and needn't be a level. Weight in a distant band can pull a mark far out, and the centre too.", "Densities of states are of both spins, and are converged to about 5%, except beside narrow peaks and in dips. Those at the Fermi level are averaged over about 0.1 eV, so beside a steep edge they take in its tail.", "The rest of the states lies in shells that aren't named, such as most elements' outer s, or in no orbital, as between the atoms. Most metals' empty p shells aren't projected on, so their neighbours' counts and shares take in part of that weight.", "The empty d shell of Ba is projected on for the shares, and not for the counts.", "The d shell of Ba is wide enough to take in part of the neighbours' states, so its weight at the Fermi level can be too high.", "These states are calculated without spin–orbit coupling, which would split Ba 5p and Sn 5p."], "structure": {"cell": {"a": 12.444, "b": 4.815, "c": 11.955, "beta": 116.6}, "sites": [["Ba", "4i", 0.0139, 0, 0.1619], ["Ba", "4i", 0.1887, 0, 0.6094], ["Rh", "4i", 0.2926, 0, 0.1589], ["Sn", "4i", 0.3008, 0, 0.9371], ["Sn", "4i", 0.4961, 0, 0.6268]], "relaxed_in": "r²SCAN", "starting_structure": "a calculated one from the Open Quantum Materials Database"}, "values": {"filled_shells": {"Ba 5p": {"electrons_per_atom": 6.0, "centre_eV": -13.89, "lower_mark_eV": -14.2, "upper_mark_eV": -13.6}, "Rh 4d": {"electrons_per_atom": 8.6, "centre_eV": -1.97, "lower_mark_eV": -3.1, "upper_mark_eV": -0.8}, "Sn 5s": {"electrons_per_atom": 1.6, "centre_eV": -7.1, "lower_mark_eV": -8.3, "upper_mark_eV": -4.3}, "Sn 5p": {"electrons_per_atom": 3.3, "centre_eV": -1.86, "lower_mark_eV": -4.8, "upper_mark_eV": -0.4}}, "states_at_the_fermi_level_per_eV_per_atom": 0.5, "mean_states_per_eV_per_atom_in_ranges_from_the_fermi_level": {"−1.5 to 0 eV": 0.8, "−0.3 to 0 eV": 0.61, "0 to 0.3 eV": 0.59, "0 to 1.5 eV": 0.66}, "shares_at_the_fermi_level_percent": {"Sn 5p": 40, "Ba 5d": 29, "Rh 4d": 23, "Sn 5s": 2, "the rest": 7}, "states_at_the_fermi_level_per_eV_per_atom_of_its_element": {"Ba 5d": 0.36, "Rh 4d": 0.56, "Sn 5s": 0.024, "Sn 5p": 0.49}}, "ground_state": {"method": "r²SCAN", "program": "our DFT code", "energy_above_hull_meV_per_atom": 73, "magnetic_order": "none"}, "notes_on_the_results": {"notes": ["Within 1.5 eV of the Fermi level the density of states, per eV and atom and averaged over about 0.1 eV, is highest (1.02) at −0.75 eV. Within 1.5 eV of the Fermi level it is lowest (0.42) at the upper end of that range."]}, "run_times": {"this_property": ["Our DFT code, r²SCAN single point with density of states, 2 runs (10 atoms, 8×8×8 k-mesh, 15×15×15 k-mesh for the density of states): 2.6 to 2.8 min each on 16 vCPUs (AMD EPYC).", "Of these, the runs added for the analysis of the shells (methods run: r²SCAN) used 42 vCPU-minutes.", "Of these, the runs added for the analysis of the Fermi level (methods run: r²SCAN) used 45 vCPU-minutes.", "A calculation may also rest on runs that weren't added for it."]}}